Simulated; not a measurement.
{"formula": "RbKCl6", "space_group": "P2/m", "property": "electric field gradients and quadrupole couplings", "method": {"name": "r²SCAN+rVV10", "program": "dft", "known_error": "In our tests on 74 crystals, 83 quadrupole couplings of various elements lay typically 10% from the measured ones, and within 25% four times in five, though small ones can be far off."}, "notes": ["The gradients are for atoms at rest. Vzz is the tensor's principal value of largest size. A coupling is the size of eQVzz/h, for the isotope's tabulated quadrupole moment Q (Stone, IAEA, INDC(NDS)-0833, 2021). A site's number counts its element's sites in the structure's order.", "The remaining notes are on the crystal's structure and ground state.", "DFT overbinds the Cl₃⁻ ion. In our test of the free ion, Cl⁻ and Cl₂ bind by 1.07 eV in CCSD(T), but by 1.50 in r²SCAN and 1.29 in HSE06. So a crystal that holds it can seem more stable than it is, by about that difference for each ion. In our tests on three salts of Br₃⁻ and I₃⁻, which are measured from the solid halogens, r²SCAN and HSE06 differed by under 0.1 eV, against 0.6 to 0.7 for those of F₃⁻.", "The gap of a halide in r²SCAN+rVV10 is typically 25 to 35% too narrow, by our tests."], "structure": {"cell": {"a": 4.98, "b": 5.805, "c": 7.657, "beta": 103.46}, "sites": [["Rb", "1a", 0, 0, 0], ["K", "1h", 0.5, 0.5, 0.5], ["Cl", "1c", 0, 0, 0.5], ["Cl", "1e", 0.5, 0.5, 0], ["Cl", "2m", 0.4182, 0, 0.7032], ["Cl", "2n", 0.0891, 0.5, 0.7876]], "relaxed_in": "r²SCAN+rVV10", "starting_structure": "a calculated one from the Open Quantum Materials Database"}, "values": {"sites": {"Rb": {"Vzz_1e21_V_per_m2": 2.02, "asymmetry": 0.02, "isotope": "87Rb", "quadrupole_coupling_size_MHz": 6.51, "highest_NQR_line_MHz": 3.26}, "K": {"Vzz_1e21_V_per_m2": 0.91, "asymmetry": 0.06, "isotope": "39K", "quadrupole_coupling_size_MHz": 1.33, "highest_NQR_line_MHz": 0.663}, "Cl1": {"Vzz_1e21_V_per_m2": 58.0, "asymmetry": 0.0, "Vzz_axis": "towards a neighbouring Cl", "isotope": "35Cl", "quadrupole_coupling_size_MHz": 114, "highest_NQR_line_MHz": 57.2}, "Cl2": {"Vzz_1e21_V_per_m2": 57.9, "asymmetry": 0.0, "Vzz_axis": "towards a neighbouring Cl", "isotope": "35Cl", "quadrupole_coupling_size_MHz": 114, "highest_NQR_line_MHz": 57.2}, "Cl3": {"Vzz_1e21_V_per_m2": 27.3, "asymmetry": 0.03, "Vzz_axis": "towards a neighbouring Cl", "isotope": "35Cl", "quadrupole_coupling_size_MHz": 54.0, "highest_NQR_line_MHz": 27.0}, "Cl4": {"Vzz_1e21_V_per_m2": 27.9, "asymmetry": 0.03, "Vzz_axis": "towards a neighbouring Cl", "isotope": "35Cl", "quadrupole_coupling_size_MHz": 55.0, "highest_NQR_line_MHz": 27.5}}}, "ground_state": {"method": "r²SCAN+rVV10", "program": "dft", "energy_above_hull_meV_per_atom": 32, "magnetic_order": "none"}, "notes_on_the_results": {"notes": ["By Löwdin's projections, Cl1's p orbital along the axis of Vzz holds 1.06 electrons, and the two across it 1.98 each on average; Cl2's p orbital along the axis of Vzz holds 1.06 electrons, and the two across it 1.98 each on average; Cl4's p orbital along the axis of Vzz holds 1.47 electrons, and the two across it 1.97 each on average. These counts move charge from anions to cations, so they compare only between sites with like neighbours, and to about 0.03 electron. In our tests such counts followed large changes of a gradient, but not always those of about 10%.", "The remaining notes are on the crystal's structure and ground state.", "The crystal's relaxation began in space group P-1 with 8 atoms in the primitive cell, and ended within 0.03 Å of the higher symmetry of space group P2/m."]}, "run_times": {"this_property": ["r²SCAN+rVV10 single point with electric field gradients (8 atoms, 192 k-points): 7 s on 16 vCPUs (Intel Xeon).", "r²SCAN+rVV10 single point (8 atoms, 192 k-points): 5 s on 16 vCPUs (AMD EPYC).", "Together these used 3.2 vCPU-minutes."]}}